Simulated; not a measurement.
{"formula": "CsK2BP2", "space_group": "C2/c", "property": "effective masses", "method": {"name": "r²SCAN+rVV10 without spin–orbit coupling or phonons, as the bare bands' conductivity masses, averaged over each edge's carriers at 300 K", "program": "The DFT code and BoltzTraP2 26.3.1", "known_error": "In our tests against HSE06 with spin–orbit coupling, r²SCAN's mean masses were 8% off for the electrons of 12 semiconductors and 13% off for the holes of nine, which were mostly too light."}, "notes": ["A carrier's mass is the harmonic mean over directions.", "The distance to the next band is the least at one k-point, among the states within 0.1 eV of the edge.", "Coordinates of k are in the reciprocal axes of the conventional cell.", "The remaining notes are on the crystal's structure and ground state.", "The gap in r²SCAN+rVV10 is typically 20 to 30% too narrow, by our tests."], "values": {"electron_mass_mₑ": 0.56, "electron_masses_by_direction_mₑ": {"along b": 0.45, "at 4° from the normal to the ab plane": 0.54, "at 4° from a": 0.81}, "electron_density_of_states_mass_mₑ": 0.56, "effective_density_of_conduction_states_at_300_K_per_cm3": 1.1e+19, "conduction_bottom_at": "Γ", "distance_to_the_next_conduction_band_eV": 0.75, "hole_mass_mₑ": 1.4, "hole_masses_by_direction_mₑ": {"at 12° from a": 0.81, "along b": 2.0, "at 12° from the normal to the ab plane": 2.8}, "hole_density_of_states_mass_mₑ": 1.8, "effective_density_of_valence_states_at_300_K_per_cm3": 5.9e+19, "valence_top_at": "zone-boundary point k = (1, 0, 0)", "distance_to_the_next_valence_band_eV": 0.11}, "structure": {"cell": {"a": 10.028, "b": 8.681, "c": 9.105, "beta": 109.54}, "sites": [["Cs", "4e", 0, 0.1622, 0.25], ["K", "8f", 0.205, 0.4547, 0.9843], ["B", "4e", 0, 0.7701, 0.25], ["P", "8f", 0.1339, 0.2313, 0.6632]], "relaxed_in": "r²SCAN+rVV10", "starting_structure": "a calculated one from the Open Quantum Materials Database"}, "ground_state": {"method": "r²SCAN+rVV10", "program": "dft", "energy_above_hull_meV_per_atom": 10, "magnetic_order": "none"}, "run_times": {"this_property": ["r²SCAN+rVV10 single point with band energies, 5 runs (12 atoms, 30 k-points): from 10 s (bands at 44 k-points) to 28 s (bands at 261 k-points) on 16 vCPUs (Intel Xeon), summing to 94 s.", "r²SCAN+rVV10 single point with band energies (12 atoms, 30 k-points, bands at 13 k-points): 8 s on 4 vCPUs (AMD EPYC).", "BoltzTraP2, band interpolation and Boltzmann transport (12 atoms, 6 bands, 567 irreducible k-points): 24 s on 4 vCPUs (AMD EPYC).", "Together these used 27 vCPU-minutes."]}}